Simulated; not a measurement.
{"formula": "Na6CrCl8", "space_group": "I4/mmm", "property": "magnetic ordering temperature, exchange couplings and magnons", "method": {"name": "r²SCAN+U (U = 1 eV on Cr) fit to collinear orders' energies, with a classical Monte Carlo", "program": "The DFT code and UppASD 6.0.2", "known_error": "On oxides and fluorides with a U it was mostly too low, and came within a quarter of the measured ordering temperature for 7 of 9 in our first test but only 1 of 11 in a second, where it gave 0.1 to 2 times the measured one, and it was far too high for a ferromagnetic iodide."}, "notes": ["These values belong to the calculated collinear order, which may well not be the real one, and another order would have others.", "The couplings are from the energies of collinear orders, with the relaxed crystal held. 6 runs were made, in cells of up to 30 atoms. The k-meshes have 15 to 18 points.", "The Curie–Weiss temperature is much rougher than an ordering temperature, and can have the wrong sign where couplings compete.", "A coupling's neighbours are the number of such pairs that an atom of its first site has, on average.", "With the same couplings, quantum spins S would have mean-field and Curie–Weiss temperatures (S + 1)/S times as large as these classical ones.", "With a U the couplings and magnons may still be too strong. Classical spins order too low, which can hide that in the temperature.", "The remaining notes are on the crystal's structure and ground state.", "In our tests on five chlorides and bromides, the gap in r²SCAN with a U was up to 1.5 eV too narrow.", "r²SCAN+U can choose the wrong magnetic order, or give one to a crystal that really has none.", "With a U, an order of the d orbitals can distort a crystal far more than it really does."], "caution": "The crystal's structure or ground state is in some doubt; see the notes after the results.", "structure": {"cell": {"a": 7.851, "c": 11.262}, "sites": [["Na", "4c", 0, 0.5, 0], ["Na", "8f", 0.25, 0.25, 0.25], ["Cr", "2a", 0, 0, 0], ["Cl", "4d", 0, 0.5, 0.25], ["Cl", "4e", 0, 0, 0.2486], ["Cl", "8h", 0.2201, 0.2201, 0]], "relaxed_in": "r²SCAN+U (U = 1 eV on Cr)", "starting_structure": "a calculated one, made by putting other elements into a structure from the Materials Project or the Crystallography Open Database and relaxing it with the learned potential PET-OMat"}, "values": {"curie_temperature_K": 1.5, "mean_field_temperature_K": 2.0, "curie_weiss_temperature_K": 2.0, "model_keeps_the_order": true, "magnon_bandwidth_meV": 0.6, "spin_wave_stiffness_meV_Å2": 2.4, "exchange_stiffness_pJ_per_m": 0.01, "mean_spins_with_what_they_induce_μB": {"Cr": 4.0}, "chief_couplings": [{"pair": "Cr–Cr", "distance_Å": 7.85, "neighbours": 4, "J_meV": -0.02}, {"pair": "Cr–Cr", "distance_Å": 7.91, "neighbours": 8, "J_meV": 0.07}]}, "ground_state": {"method": "r²SCAN+U", "program": "dft", "energy_above_hull_meV_per_atom": 2, "magnetic_order": "ferromagnetic", "kind_of_order_is_decided_in_this_method": false}, "notes_on_the_results": {"notes": ["They are fitted to E = −Σ J e·e over pairs of unit vectors, so a positive J favours parallel spins. There are 2 couplings, out to 7.9 Å, which take in those of longer bonds. The fit misses the energies by 0.01 meV per spin, where those energies span 0.60 meV per spin.", "All of one atom's couplings add up to: Cr +0.52 meV.", "In the model this order is stable against every small turn, so no spiral, canting or other order lies lower.", "The magnons are from linear spin-wave theory without anisotropy. Their stiffness is the geometric mean of three principal values that run from 1.7 to 4.8 meV Å².", "The remaining notes are on the crystal's structure and ground state.", "The crystal's relaxation began in space group Fm-3m with 15 atoms in the primitive cell, and didn't keep that symmetry.", "The magnetic order is undecided, since the lowest states are too close to rank with confidence. The spins lie 7.9 Å or more apart and hardly couple, so they would be paramagnetic at all but the lowest temperatures.", "The gap depends on the order: in r²SCAN+U and on the same k-points, another state, with opposed spins and no net moment, has a gap that is 0.13 eV wider."]}, "run_times": {"this_property": ["r²SCAN+U single point, 4 runs (30 atoms, spin-polarised): from 26 s (18 k-points) to 69 s (16 k-points) on 4 vCPUs (Intel Xeon), summing to 3.0 min.", "r²SCAN+U single point, 2 runs (30 atoms, 15 k-points, spin-polarised): 10 to 18 s each on 16 vCPUs (Intel Xeon).", "UppASD, classical Heisenberg Monte Carlo temperature scan with the model's ground state and spin waves (1 spin and 6 couplings per cell, supercells of some thousands of spins): 24 s on 16 vCPUs (AMD EPYC).", "Together these used 26 vCPU-minutes."]}}